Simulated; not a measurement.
{"formula": "BaCu2Te2", "space_group": "Fddd", "property": "band gap under pressure", "method": {"name": "r²SCAN+rVV10, from cells of slightly less and more volume with the shape and atoms relaxed, at 0 K", "program": "dft", "known_error": "In our tests of r²SCAN on nine mostly stiff crystals without moments, the gap's dE/d ln V was on average 1.0 eV from the measured one and its dE/dP 7 meV per GPa, though a soft crystal's error per GPa can be many times that."}, "notes": ["The slopes leave out spin–orbit coupling, which can change them.", "The remaining notes are on the crystal's structure and ground state.", "r²SCAN+rVV10 puts Cu's and Ag's filled d levels too high, so such a compound's gap is typically 0.6 to 1.1 eV too narrow, and can close.", "With spin–orbit coupling a gap in r²SCAN+rVV10 is usually too narrow, so it needn't be nearer the real one than the gap without."], "caution": "Some of these results are doubtful; see the notes after them.", "structure": {"origin_choice": 2, "cell": {"a": 8.421, "b": 11.097, "c": 11.484}, "sites": [["Ba", "8a", 0.125, 0.125, 0.125], ["Cu", "16f", 0.125, 0.5107, 0.125], ["Te", "16g", 0.125, 0.125, 0.4227]], "relaxed_in": "r²SCAN+rVV10", "starting_structure": "a calculated one from the Alexandria database"}, "values": {"gap_slope_with_pressure_meV_per_GPa": -21.0, "gap_slope_with_log_volume_eV": 1.1, "least_direct_gap_slope_with_log_volume_eV": 1.1, "hydrostatic_bulk_modulus_GPa": 52.4}, "ground_state": {"method": "r²SCAN+rVV10", "program": "dft", "energy_above_hull_meV_per_atom": 93, "band_gap_eV": 0.95, "band_gap_with_spin_orbit_eV": 0.84, "magnetic_order": "none"}, "notes_on_the_results": {"notes": ["With 2% less and more volume (steps of 0.02 in ln V), and the shape and atoms relaxed, the pressure changes by +1.09 and −1.00 GPa, which is a bulk modulus of 52.4 GPa. Each 1% of volume changes a by 0.58%, b by 0.12% and c by 0.30%.", "The r²SCAN+rVV10 gap changes by −21 meV when squeezed and by +23 meV when stretched, so dE/d ln V is 1.10 eV and dE/dP is −21.0 meV per GPa.", "The gap stays direct, so the least direct gap has nearly the same slope.", "Its elastic constants didn't settle whether the structure is mechanically stable, and these results are for it with its symmetry kept.", "The remaining notes are on the crystal's structure and ground state.", "Another structure of this formula, one from the Materials Project in space group Pnma, lies 77 meV per atom below the crystal."]}, "run_times": {"this_property": ["r²SCAN+rVV10 relaxation in a fixed cell, 8 runs (10 atoms, 192 k-points): from 11 s (1 step) to 26 s (4 steps) on 16 vCPUs (Intel Xeon), summing to 2.5 min.", "r²SCAN+rVV10 single point with band energies, 2 runs (10 atoms, 105 k-points, bands at 38 k-points): 9 to 10 s each on 16 vCPUs (Intel Xeon).", "r²SCAN+rVV10 single point with band energies (10 atoms, 105 k-points, bands at 18 k-points): 24 s on 4 vCPUs (Intel Xeon).", "Together these used 47 vCPU-minutes."]}}